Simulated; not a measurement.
{"material": "amorphous Ge₂₈Se₄₆Te₂₆", "family": "infrared chalcogenide glasses", "design": {"base": "Se", "second": "Ge", "second_percent": 28, "third": "Te", "third_percent": 26, "fourth": null, "fourth_percent": 0}, "nominal_atomic_percent": {"Ge": 28.0, "Se": 46.0, "Te": 26.0}, "method": "One cell of this glass, which learned potentials quenched from the melt and DFT then relaxed. One cell's values scatter about the glass's. The melts were cooled under a load, which was chosen to bring six trial glasses near their measured densities. So fast a quench leaves more disorder than a real glass has, and the composition may really crystallise or unmix. VASP then calculated the cells in r²SCAN+rVV10 at one k-point, without spin. A cell counts as relaxed if no force is over 0.15 eV/Å. A learned potential proposes how the ions follow a strain or a field, and directions in which it slides are pinned. That can leave one cell's modulus a fifth too high. The moduli are Voigt's averages, an upper bound. Neighbours are counted within 0.4 Å of the sum of their covalent radii but not across four-membered rings, and their means are over the atoms. The mean bond length averages each kind of bond's median. The formation energy is from the elements' crystals and molecules, whose runs had their own cutoff and k-meshes, with no correction. The electrons' responses are plain r²SCAN's. The spectrum is of independent electrons on a finer mesh, with the empty bands raised by HSE06's shift. Tauc's line is fitted where α is 100,000 to 400,000 per cm. The index is at 1550 nm, from that spectrum alone. The index leaves out the defects' absorption, below the Tauc gap or under 0.25 eV in r²SCAN. A nearly gapless cell's index can be a fifth from the others'.", "check_against_measurements": {"summary": "Against measurements on chalcogenide films and glasses, this method's mean error, and its root-mean-square error in a change, were: density 3% low and 4% (32 cases, and 1 with no value); Young's modulus 14% low and 20% (32 cases); index 7% high and 11% (18 cases); dielectric constant κ 4% high and 24% (8 cases, and 2 with no value); Tauc gap 22% low and 29% (27 cases). Over amorphous materials of all sorts, they were 1% high and 2% for 50 bond lengths, and 1% high and 13% for 53 coordination numbers. Between like materials the Tauc gap did no better than predicting no change. There were too few cases to judge dielectric constant κ. No formation energy or thermal conductivity was compared.", "properties": {"density": {"bar": "met", "least_change_taken_as_resolved": "10%"}, "Young's modulus": {"bar": "missed, with an error in a change of 20%, against a bar of 13% and 44% for predicting no change", "least_change_taken_as_resolved": "22%"}, "refractive index": {"bar": "missed, with an error in a change of 11%, against a bar of 3.5% and 22% for predicting no change", "least_change_taken_as_resolved": "13%"}, "mean bond length": {"bar": "missed, with an error in a change of 2.7% among films, against a bar of 2% and 22% for predicting no change", "least_change_taken_as_resolved": "4%"}, "mean coordination number": {"bar": "missed, with an error in a change of 13% (15% among films), against a bar of 10% and 69% for predicting no change", "least_change_taken_as_resolved": "17%"}}, "failed": {"Tauc gap, between like materials": "an error in a change of 29%, against a bar of 9% and 24% for predicting no change"}}, "atoms_in_the_cell": {"Ge": 28, "Se": 46, "Te": 26}, "density_g_per_cm3": 4.628, "youngs_modulus_gpa": 17.561, "mean_coordination": 2.62, "mean_bond_length_angstrom": 2.49, "formation_energy_ev_per_atom": -0.109, "static_dielectric_constant": 12.273, "refractive_index": 2.923, "tauc_gap_ev": 1.144, "bulk_modulus_gpa": 13.41, "shear_modulus_gpa": 6.85, "electronic_dielectric_constant": 8.006, "hse06_gap_between_levels_at_gamma_ev": 1.341, "failures": [], "structure_from_the_learned_potential": {"cubic_cell_side_angstrom": 14.699, "positions_angstrom": {"Ge": [[9.264, 4.581, 5.052], [14.611, 3.258, 10.727], [14.444, 7.684, 2.423], [10.879, 8.724, 9.041], [12.187, 0.81, 11.633], [10.663, 11.635, 14.438], [7.371, 7.712, 0.005], [3.865, 12.052, 3.728], [10.707, 10.307, 5.716], [4.483, 0.604, 10.856], [11.347, 9.416, 2.516], [11.385, 12.174, 10.836], [11.292, 13.335, 7.298], [5.525, 12.586, 9.16], [13.236, 11.005, 5.317], [3.074, 12.024, 11.561], [5.192, 9.566, 2.401], [0.181, 6.737, 14.246], [4.538, 9.066, 8.423], [3.003, 6.195, 6.618], [6.706, 5.883, 3.093], [3.122, 3.272, 8.877], [14.511, 0.887, 13.506], [9.421, 0.984, 5.479], [1.87, 14.329, 4.11], [12.826, 6.764, 11.369], [7.558, 5.747, 12.323], [1.322, 3.396, 4.39]], "Se": [[9.906, 8.345, 6.939], [12.304, 2.8, 10.367], [9.856, 10.378, 10.49], [5.371, 11.468, 11.259], [8.547, 6.822, 1.88], [14.628, 14.348, 2.651], [3.141, 14.246, 12.505], [3.239, 5.647, 8.896], [12.802, 5.828, 13.521], [3.082, 10.618, 1.993], [0.489, 5.577, 1.61], [14.589, 8.942, 0.42], [12.832, 12.57, 8.96], [7.603, 13.613, 9.056], [14.328, 14.485, 11.386], [9.403, 9.891, 3.752], [3.953, 14.308, 2.977], [3.925, 14.351, 8.781], [12.201, 1.293, 13.954], [2.155, 12.304, 5.357], [2.062, 10.755, 13.282], [5.962, 11.011, 4.139], [1.268, 1.276, 5.655], [4.528, 7.976, 6.288], [8.83, 7.694, 12.841], [10.812, 9.287, 0.225], [0.879, 2.962, 12.918], [5.73, 6.196, 13.87], [12.679, 13.454, 5.419], [8.424, 13.794, 4.481], [8.593, 11.753, 13.317], [9.43, 11.926, 6.964], [4.524, 2.51, 7.094], [10.356, 0.793, 7.631], [10.283, 14.323, 10.907], [1.041, 2.142, 8.896], [4.24, 2.963, 10.928], [6.648, 9.909, 0.546], [7.58, 6.228, 5.292], [13.226, 8.881, 8.69], [2.325, 9.111, 9.443], [12.234, 7.35, 3.261], [12.494, 12.115, 12.972], [5.237, 11.099, 7.387], [7.915, 2.764, 5.773], [13.071, 11.034, 2.762]], "Te": [[6.832, 5.724, 9.838], [4.434, 7.101, 2.78], [1.806, 11.576, 9.302], [9.959, 4.083, 2.557], [2.072, 6.775, 12.433], [1.314, 8.691, 4.233], [0.526, 6.802, 6.082], [7.592, 14.164, 13.85], [3.831, 4.118, 1.144], [13.672, 9.236, 11.161], [6.491, 2.324, 13.601], [10.531, 6.417, 10.213], [2.029, 2.289, 1.998], [3.97, 4.147, 5.219], [11.249, 1.801, 3.634], [11.063, 13.017, 1.939], [7.133, 0.512, 11.161], [6.393, 8.438, 10.158], [8.859, 3.634, 13.132], [8.672, 0.008, 2.013], [0.804, 13.702, 0.361], [3.631, 8.719, 13.558], [14.639, 5.679, 9.863], [6.304, 3.434, 2.217], [12.923, 3.021, 5.541], [11.356, 5.135, 6.481]]}}, "structure_relaxed_by_dft": {"cubic_cell_side_angstrom": 14.772, "positions_angstrom": {"Ge": [[9.271, 4.657, 5.094], [14.68, 3.28, 10.758], [14.554, 7.76, 2.473], [10.822, 8.812, 9.079], [12.297, 0.777, 11.701], [10.681, 11.708, 14.489], [7.462, 7.731, 0.029], [3.879, 12.133, 3.737], [10.742, 10.321, 5.762], [4.459, 0.576, 10.852], [11.425, 9.498, 2.534], [11.431, 12.219, 10.921], [11.379, 13.356, 7.361], [5.621, 12.579, 9.288], [13.293, 10.98, 5.347], [3.068, 12.051, 11.583], [5.214, 9.552, 2.479], [0.227, 6.808, 14.338], [4.591, 9.077, 8.493], [3.034, 6.205, 6.653], [6.708, 5.887, 3.096], [3.119, 3.263, 8.873], [14.65, 0.925, 13.557], [9.526, 0.992, 5.509], [1.877, 14.453, 4.092], [12.917, 6.86, 11.383], [7.581, 5.743, 12.42], [1.337, 3.454, 4.245]], "Se": [[9.808, 8.395, 6.989], [12.387, 2.766, 10.412], [9.846, 10.471, 10.553], [5.357, 11.436, 11.361], [8.586, 6.848, 1.96], [14.715, 14.443, 2.615], [3.164, 14.28, 12.534], [3.279, 5.638, 8.923], [12.896, 5.976, 13.562], [3.121, 10.644, 2.021], [0.493, 5.629, 1.645], [14.712, 9.012, 0.464], [12.897, 12.635, 9.077], [7.713, 13.583, 9.339], [14.448, 14.55, 11.454], [9.466, 9.924, 3.771], [3.966, 14.389, 2.957], [4.051, 14.362, 8.763], [12.336, 1.308, 14.024], [2.148, 12.438, 5.362], [2.016, 10.766, 13.271], [5.96, 11.068, 4.179], [1.185, 1.363, 5.581], [4.573, 7.995, 6.34], [8.965, 7.634, 12.949], [10.875, 9.362, 0.228], [0.897, 3.033, 12.944], [5.782, 6.24, 13.967], [12.828, 13.439, 5.53], [8.461, 13.911, 4.483], [8.577, 11.834, 13.401], [9.505, 11.966, 7.021], [4.523, 2.509, 7.105], [10.449, 0.754, 7.668], [10.352, 14.367, 11.052], [1.001, 2.204, 8.877], [4.282, 2.939, 10.917], [6.672, 9.898, 0.611], [7.51, 6.225, 5.337], [13.146, 8.931, 8.57], [2.369, 9.184, 9.492], [12.336, 7.447, 3.318], [12.556, 12.053, 13.027], [5.368, 11.101, 7.483], [8.037, 2.785, 5.872], [13.129, 11.122, 2.789]], "Te": [[6.889, 5.691, 9.922], [4.397, 7.071, 2.787], [1.855, 11.642, 9.29], [10.005, 4.139, 2.601], [2.093, 6.804, 12.512], [1.38, 8.744, 4.272], [0.569, 6.903, 6.175], [7.548, 14.197, 13.896], [3.861, 4.179, 1.14], [13.841, 9.288, 10.985], [6.375, 2.343, 13.687], [10.574, 6.505, 10.308], [2.086, 2.262, 1.894], [3.993, 4.167, 5.216], [11.375, 1.923, 3.721], [10.966, 13.118, 1.906], [7.096, 0.603, 11.271], [6.525, 8.419, 10.165], [8.792, 3.581, 13.229], [8.633, 0.011, 2.019], [0.802, 13.776, 0.333], [3.647, 8.793, 13.605], [14.641, 5.685, 9.83], [6.341, 3.443, 2.195], [12.933, 3.155, 5.656], [11.336, 5.323, 6.502]]}}, "run_times": ["melt and quench on a learned NEP in LAMMPS, and an anneal on PET-MAD-S 1.6, 6 runs (100 atoms): 914 to 1,133 s each on 4 vCPUs (AMD EPYC).", "r²SCAN+rVV10 relaxation in VASP, 6 runs (100 atoms): 544 to 2,265 s each on 16 vCPUs (AMD EPYC, Intel Xeon).", "r²SCAN response to a field in VASP, 3 runs (100 atoms): 1,851 to 3,055 s each on 16 vCPUs (AMD EPYC, Intel Xeon).", "r²SCAN+rVV10 force constants in VASP, 3 runs (100 atoms): 550 to 769 s each on 16 vCPUs (AMD EPYC, Intel Xeon).", "r²SCAN+rVV10 elastic constants in VASP, 6 runs (100 atoms): 871 to 1,412 s each on 16 vCPUs (AMD EPYC, Intel Xeon).", "HSE06 levels in VASP, 4 runs (100 atoms): 195 to 344 s each on 16 vCPUs (AMD EPYC, Intel Xeon).", "r²SCAN optical spectrum in VASP, 4 runs (100 atoms): 481 to 797 s each on 16 vCPUs (AMD EPYC, Intel Xeon).", "r²SCAN response to a field in VASP, with no result: 96 s on 16 vCPUs (AMD EPYC)."]}